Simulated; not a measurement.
{"formula": "K3Tl3SnBr8", "space_group": "R-3m", "property": "electric field gradients and quadrupole couplings", "method": {"name": "r²SCAN+rVV10", "program": "dft", "known_error": "In our tests on 74 crystals, 83 quadrupole couplings of various elements lay typically 10% from the measured ones, and within 25% four times in five, though small ones can be far off."}, "notes": ["The gradients are for atoms at rest. Vzz is the tensor's principal value of largest size. A coupling is the size of eQVzz/h, for the isotope's tabulated quadrupole moment Q (Stone, IAEA, INDC(NDS)-0833, 2021). A site's number counts its element's sites in the structure's order.", "Spin–orbit coupling is left out, which can move the gradients at and beside Tl and Sn. In our tests it moved some heavy elements' by next to nothing, and Bi's in Bi₂Se₃ by over half.", "We haven't compared a gradient at Tl with measurement, so the known error doesn't cover it.", "The remaining notes are on the crystal's structure and ground state.", "Without spin–orbit coupling, the gap in r²SCAN+rVV10 of a halide of Tl or Pb is typically about 10% too narrow.", "With spin–orbit coupling a gap in r²SCAN+rVV10 is usually too narrow, so it needn't be nearer the real one than the gap without."], "structure": {"cell": {"a": 9.262, "c": 22.716}, "sites": [["K", "9d", 0.5, 0, 0.5], ["Tl", "9e", 0.5, 0, 0], ["Sn", "3b", 0, 0, 0.5], ["Br", "6c", 0, 0, 0.2476], ["Br", "18h", 0.1544, 0.8456, 0.5748]], "relaxed_in": "r²SCAN+rVV10", "starting_structure": "a calculated one from the Alexandria database"}, "values": {"sites": {"K": {"Vzz_1e21_V_per_m2": 0.61, "asymmetry": 0.63, "isotope": "39K", "quadrupole_coupling_size_MHz": 0.893, "highest_NQR_line_MHz": 0.475}, "Tl": {"Vzz_1e21_V_per_m2": 3.71, "asymmetry": 0.52}, "Sn": {"Vzz_1e21_V_per_m2": 0.185, "asymmetry": 0.0}, "Br1": {"Vzz_1e21_V_per_m2": 0.4, "asymmetry": 0.0, "Vzz_axis": "along c", "isotope": "79Br", "quadrupole_coupling_size_MHz": 3.0, "highest_NQR_line_MHz": 1.5}, "Br2": {"Vzz_1e21_V_per_m2": 7.26, "asymmetry": 0.08, "Vzz_axis": "towards a neighbouring Sn", "isotope": "79Br", "quadrupole_coupling_size_MHz": 54.2, "highest_NQR_line_MHz": 27.1}}}, "ground_state": {"method": "r²SCAN+rVV10", "program": "dft", "energy_above_hull_meV_per_atom": 36, "magnetic_order": "none"}, "notes_on_the_results": {"notes": ["By Löwdin's projections, Br1's p orbital along the axis of Vzz holds 1.86 electrons, and the two across it 1.86 each on average; Br2's p orbital along the axis of Vzz holds 1.78 electrons, and the two across it 1.86 each on average. These counts move charge from anions to cations, so they compare only between sites with like neighbours, and to about 0.03 electron. In our tests an imbalance of under 0.2 electron followed the gradient poorly."]}, "run_times": {"this_property": ["r²SCAN+rVV10 single point with electric field gradients (15 atoms, 4×4×4 k-mesh): 24 s on 4 vCPUs (AMD EPYC).", "r²SCAN+rVV10 single point (15 atoms, 4×4×4 k-mesh): 31 s on 4 vCPUs (AMD EPYC).", "Together these used 3.7 vCPU-minutes."]}}